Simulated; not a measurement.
{"formula": "FeNi2", "space_group": "Cmcm", "property": "relaxed structure and formation energy", "method": {"name": "r²SCAN", "program": "dft", "known_error": "On magnetic metals in our tests, it missed measured formation enthalpies by 0.08 eV per atom and volumes by 2% on average. Its competing phases and elements may have used any of our builds. Put on one zero, their energies agreed within 0.13 meV per atom in nine of ten, but about one magnetic run in fifty ended in another state."}, "notes": ["A learned potential took the relaxation's first steps, and DFT finished it. No distortion of lower symmetry was looked for, except any that an order of spins or orbitals brings, so the crystal may be unstable against one.", "The hull is built from a list of measured and predicted phases of these elements, in the same method. Most of those were relaxed by a learned potential and then loosely by DFT, which in a few left the potential's cell as it was.", "In our tests the cohesive energies of 22 transition metals missed by 0.4 eV per atom on average, and a compound carries its elements' errors in proportion.", "The states at the Fermi level are averaged over about 0.1 eV.", "A label such as Ni1 counts that element's sites, in the structure's order.", "The formation energy is relative to ferromagnetic bcc Fe and ferromagnetic fcc Ni.", "r²SCAN puts the magnetic metals Cr, Fe and Co too low in energy beside many of their compounds, so one that has been made can seem unstable, most of all where that element is among its competing phases. In our tests, the formation energies of CoSb, Co₂P, Zr₂Co, HfCo₂, FeGe, FeSi and Cr₃Si lay about 0.1 to 0.2 eV per atom above measured ones, but those of Pt's alloys with Cr or Fe (CrPt₃, FePt, FePt₃ and Fe₃Pt) lay about as far below.", "r²SCAN can give a metal moments that are too large, or that the real one lacks, and can choose the wrong order."], "values": {"formation_energy_eV_per_atom": -0.101, "energy_above_hull_meV_per_atom": 21, "cohesive_energy_eV_per_atom": 4.76, "band_gap_eV": 0.0, "states_at_fermi_level_per_eV_per_atom": 0.6, "unenhanced_sommerfeld_coefficient_mJ_per_K2_per_mol_of_atoms": 1.42, "density_g_per_cm3": 8.73, "volume_Å3_per_atom": 10.98, "magnetic_order": "ferromagnetic", "kind_of_order_is_decided_in_this_method": true, "net_moment_μB_per_formula_unit": 4.41, "dimensions_of_bonding": 3, "is_polar": false, "nearest_neighbours_Å": {"Fe–Ni": 2.44}, "neighbours": {"Fe": "10 Ni at 2.44 to 2.52 Å and 2 Fe at 2.59 Å [cuboctahedron]", "Ni1": "6 Fe (4 at 2.49 and 2 at 2.52 Å) and 6 Ni (2 at 2.49, 2 at 2.50 and 2 at 2.51 Å) [cuboctahedron]", "Ni2": "4 Fe (2 at 2.44 and 2 at 2.47 Å) and 8 Ni (4 at 2.49, 2 at 2.50 and 2 at 2.51 Å) [cuboctahedron]"}, "lowest_mixture_of_other_formulas": [{"formula": "FeNi3", "space_group": "Pm-3m", "share_of_atoms": 0.667, "formation_energy_eV_per_atom": -0.13, "structure_is_from": "the Materials Project"}, {"formula": "FeNi", "space_group": "P4/mmm", "share_of_atoms": 0.333, "formation_energy_eV_per_atom": -0.105, "structure_is_from": "the Materials Project"}], "energy_above_that_mixture_meV_per_atom": 21}, "measured": ["Measured on FeNi2 (awaruite, Pm-3m): density 8.1 g/cm³ (natural mineral, specific gravity, minor Co, S and SiO2).", "Measured on FeNi2 (alloy, Fm-3m): saturation moment per atom 1.444 μB (2 K, SQUID)."], "structure": {"cell": {"a": 3.491, "b": 10.627, "c": 3.553}, "sites": [["Fe", "4c", 0, 0.0887, 0.25], ["Ni", "4c", 0, 0.4176, 0.25], ["Ni", "4c", 0, 0.7497, 0.25]], "relaxed_in": "r²SCAN", "before_relaxation": {"source": "a calculated one from the Alexandria database", "space_group": "Cmcm", "cell": {"a": 3.528, "b": 10.666, "c": 3.564}, "sites": [["Fe", "4c", 0, 0.0871, 0.25], ["Ni", "4c", 0, 0.4181, 0.25], ["Ni", "4c", 0, 0.7496, 0.25]]}}, "notes_on_the_results": {"notes": ["Another structure of this formula, one from Alexandria in space group I4_1/amd, lies 5 meV per atom below the crystal. That structure has a formation energy of −0.106 eV per atom and 10.9 Å³ per atom, and is listed with 12 atoms in its primitive cell. On its own mesh of k-points, that structure's gap is zero in r²SCAN."]}, "run_times": {"relaxation_and_ground_state": ["The learned potential PET-OMat, first guess at the structure, which DFT may not use (6 atoms): 9 s on 4 vCPUs (AMD EPYC).", "r²SCAN single point, 9 runs (6 atoms): from 9 s (160 k-points, spin-polarised) to 34 s (1,344 k-points, spin-polarised) on 4 vCPUs (AMD EPYC), summing to 2.5 min.", "r²SCAN single point, 9 runs (spin-polarised): from 9 s (12 atoms, 384 k-points, light settings) to 26 s (24 atoms, 240 k-points, light settings) on 16 vCPUs (AMD EPYC), summing to 2.2 min.", "r²SCAN relaxation, 4 runs (spin-polarised): from 9 s (6 atoms, 576 k-points, 5 steps) to 23 s (12 atoms, 324 k-points, 7 steps) on 16 vCPUs (AMD EPYC), summing to 68 s.", "r²SCAN single point with band energies (6 atoms, 1,344 k-points, bands at 532 k-points, spin-polarised): 17 s on 16 vCPUs (AMD EPYC).", "Together these used 68 vCPU-minutes."]}}